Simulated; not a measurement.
{"formula": "Sc2NiPtSb2", "space_group": "Pm", "property": "band gap under pressure", "method": {"name": "r²SCAN, from cells of slightly less and more volume with the shape and atoms relaxed, at 0 K", "program": "dft", "known_error": "In our tests of r²SCAN on nine mostly stiff crystals without moments, the gap's dE/d ln V was on average 1.0 eV from the measured one and its dE/dP 7 meV per GPa, though a soft crystal's error per GPa can be many times that."}, "notes": ["The remaining notes are on the crystal's structure and ground state.", "The ground state's band edges weren't searched for again with spin–orbit coupling, so its gap with that may be too wide. The ground state's two gaps alone don't show whether spin–orbit coupling has inverted the bands.", "With spin–orbit coupling a gap in r²SCAN is usually too narrow, unless the bands are inverted, so it needn't be nearer the real one than the gap without."], "caution": "Some of these results are doubtful; see the notes after them.", "structure": {"cell": {"a": 7.633, "b": 4.397, "c": 14.588, "beta": 99.86}, "sites": [["Sc", "1a", 0, 0, 0], ["Sc", "1a", 0.2443, 0, 0.7513], ["Sc", "1a", 0.4929, 0, 0.5023], ["Sc", "1a", 0.7465, 0, 0.2438], ["Sc", "1b", 0.0025, 0.5, 0.5029], ["Sc", "1b", 0.2449, 0.5, 0.2439], ["Sc", "1b", 0.4996, 0.5, 0.0026], ["Sc", "1b", 0.7553, 0.5, 0.7542], ["Ni", "1a", 0.1847, 0, 0.5648], ["Ni", "1a", 0.6867, 0, 0.0607], ["Ni", "1a", 0.9383, 0, 0.8153], ["Ni", "1b", 0.185, 0.5, 0.0603], ["Pt", "1a", 0.4335, 0, 0.3103], ["Pt", "1b", 0.4366, 0.5, 0.8144], ["Pt", "1b", 0.6861, 0.5, 0.565], ["Pt", "1b", 0.9352, 0.5, 0.3108], ["Sb", "1a", 0.1237, 0, 0.3805], ["Sb", "1a", 0.3706, 0, 0.1178], ["Sb", "1a", 0.6349, 0, 0.8791], ["Sb", "1a", 0.8836, 0, 0.6309], ["Sb", "1b", 0.1168, 0.5, 0.878], ["Sb", "1b", 0.3633, 0.5, 0.6241], ["Sb", "1b", 0.6228, 0.5, 0.375], ["Sb", "1b", 0.8721, 0.5, 0.1182]], "relaxed_in": "r²SCAN", "starting_structure": "a calculated one from the Open Quantum Materials Database"}, "values": {"gap_slope_with_pressure_meV_per_GPa": 1.1, "gap_slope_with_log_volume_eV": -0.13, "least_direct_gap_slope_with_log_volume_eV": -0.39, "hydrostatic_bulk_modulus_GPa": 117}, "ground_state": {"method": "r²SCAN", "program": "dft", "energy_above_hull_meV_per_atom": 14, "band_gap_eV": 0.24, "band_gap_with_spin_orbit_eV": 0.13, "magnetic_order": "none"}, "notes_on_the_results": {"notes": ["With 1% less and more volume (steps of 0.01 in ln V), and the shape and atoms relaxed, the pressure changes by +1.20 and −1.14 GPa, which is a bulk modulus of 117 GPa. Each 1% of volume changes a by 0.33%, b by 0.34% and c by 0.33%, and the angles too.", "The r²SCAN gap changes by +1 meV when squeezed and by −2 meV when stretched, so dE/d ln V is −0.13 eV and dE/dP is 1.1 meV per GPa.", "The least direct gap changes by +4 meV when squeezed and by −4 meV when stretched, so its dE/d ln V is −0.39 eV and its dE/dP is 3.3 meV per GPa.", "A slope of under 1 eV in the volume is within the method's error, so even its sign is unsure.", "Spin–orbit coupling may invert the bands, and these values, which leave it out, could then be far off.", "The remaining notes are on the crystal's structure and ground state.", "Without spin–orbit coupling, a narrow gap in r²SCAN of a compound of Sb, Te, Hg or Tl can be too wide as well as too narrow."]}, "run_times": {"this_property": ["r²SCAN relaxation in a fixed cell, 7 runs (24 atoms, 84 k-points): from 56 s to 96 s (both of those: 1 step) on 16 vCPUs, summing to 9.3 min.", "r²SCAN single point with band energies, 3 runs (24 atoms, 60 k-points, bands at 92 k-points): 76 to 92 s each on 16 vCPUs (Intel Xeon), summing to 4.3 min.", "Together these used 3.6 vCPU-hours."]}}